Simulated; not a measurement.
{"property": "capture of carriers at a defect's level", "host": "monoclinic HfO₂", "formula": "HfO2", "space_group": "P2_1/c", "defect": "a vacancy of O next to a vacancy of O", "symbol": "v_O–v_O", "level": "(+2/+1)", "lies_on": "site 1 of O's 2 kinds (4 Hf at a mean 2.20 Å in the crystal) and site 2 of O's 2 kinds (3 Hf at a mean 2.08 Å in the crystal)", "method": "Every value is calculated by DFT, and not measured, in our plane-wave PAW DFT code. Each is under its method's name: the screened hybrid HSE06; DD-r²SCAN, which is r²SCAN with a share of 1/ε∞ = 0.22 of unscreened exact exchange; the middle-range hybrid HISS; or plain r²SCAN, whose gap is too narrow. The cell has 144 sites, on r²SCAN's lattice, with one mean-value k-point and smooth cutoffs centred on 510 eV (HSE06 and HISS) and 540 eV (DD-r²SCAN and r²SCAN). Each charge's start came from a search of many sites, shapes and spins in r²SCAN and HSE06, on an earlier build. HSE06 relaxed those starts. To find two states that a downhill path joins, one charge's structure is then given the other charge and relaxed. Each method relaxed both states at those spins, and followed each along the line through the minima, with closed shells kept unpolarised. Lower electronic states were searched for at both minima's structures, and not at the other points. The points take a looser SCF tolerance than the default, which moved a test's energy by under 0.2 meV. Where the carrier leaves its orbital on the defect, the difference of the two curves is extended as a straight line. Levels have Kumagai and Oba's correction (Phys. Rev. B 89, 195205), and count from that method's own band edges. The ions beyond the cell are added, as a second vibration that a point charge displaces, to the relaxation energies, Huang–Rhys factors, light, barriers and cross-sections. Cross-sections follow Alkauskas, Yan and Van de Walle (Phys. Rev. B 90, 075202), on each method's anharmonic curves. All take HSE06's electron–phonon coupling with the bands within 26 meV of the edge, uncorrected for the cell's charge, and a point charge's Sommerfeld factor at HSE06's harmonic mean mass. That analysis is by our own code. There is no spin–orbit coupling, dispersion term, vibrational entropy or narrowing of the gap by vibrations.", "lab_check": {"result": "This kind missed most of the marks that were set before it was compared with measurements. Only its levels passed. The figures are HSE06's, mostly for Si, Ge and GaN, and no gate oxide or silicon nitride was checked.", "levels": "Passed in HSE06 and DD-r²SCAN, and missed in the other two. 55 of 57 were found, and missed by 0.13 eV on average (10% of the gap), and by up to 0.67. DD-r²SCAN's missed by 0.13, HISS's by 0.18 and r²SCAN's by 0.28. Differences within a host missed by 0.14 eV, which is 90% of their mean size, though those over 0.2 eV had the right sign in 93% of pairs. The only three in oxides (Ga₂O₃ and ZnO) were all about 0.4 eV too shallow (34 to 71% of their depth). HSE06's gaps of GaN and AlN are 8% too narrow, and the other hybrids' 5 to 16% too wide. Oxides' gaps may be further off.", "relaxation_energies": "Missed. 20 were too large by 0.17 eV on average (53% of the measured mean), as an offset and not a factor, and the other hybrids' were larger still. In GaN about 0.07 eV of that comes from how the measured ones are defined. Changes within a host were good to 28%, and those over 0.1 eV had the right sign in 96% of pairs. Ten phonon energies were 37% too low, largely as they leave out the ions beyond the cell.", "light": "Missed. All 16 energies were too low, by 0.45 eV on average (17%; DD-r²SCAN's missed by 12% and HISS's by 11%) and by up to 1.3 in ZnO, though changes over 0.2 eV within a host all had the right sign. Ten widths in GaN were within 11% on average, but their order was unreliable.", "cross_sections": "Missed badly. 30 of 44 got a value. The 16 that release under three times their relaxation energy were off by a median factor of 10, and by up to 10⁵. The other 14 were off by a median factor of about 6,000, and by up to 10¹⁰ or more, nearly all too low, as were all 7 at attractive centres.", "barriers": "Missed. The cross-sections' own had a value for only 11, which missed by 0.02 eV on average, or as much as their size. Of the 16 classical barriers on the curves, 8 were under 0.1 eV, and the rest were 0.12 to 2.3 eV. So a high barrier or a small cross-section here doesn't show that the real capture is slow."}, "known_error": "A random sample, of 69 levels of 25 defects, was repeated in HSE06 in a cell about twice as large, at one k-point. In gaps over 2 eV the levels moved by 0.3% of the gap on average, the relaxation energies by 1.5% of their mean and the barriers by 5% of theirs. In narrower gaps those were 1.3%, 7% and 27%, the last mostly in a few cases. Cross-sections typically moved under twofold, but at worst by over 10⁵ (in Ge). By the later, fuller set of those repeats, about one in nine distances between the minima, and one in seven Huang–Rhys factors, moved by 10% or more. Searching 26 crossings in all coordinates changed their barriers by about 20% of their mean, and lowered 5 by over 0.1 eV. In a small cell, VASP's HSE06 repeated 172 sums of the two relaxation energies to 0.3% of their mean in the wider gaps, and to 0.5% in the narrower. In one more it ended in another electronic state, and was 55% higher. A barrier that rests on an extended curve is rough. Searching 61 defects again, with three times the random moves, found a lower state at 7 of their 183 stable charges (4%).", "definitions": "Q is the mass-weighted distance along the straight line from the higher charge's minimum (x = 0) to the lower's (x = 1). A charge's relaxation energy is its energy at the other's structure above its own minimum. Its phonon energy is from the cell's curvature along Q about that minimum, and its Huang–Rhys factor counts the phonons in its relaxation. A barrier on the curves is the least classical energy at which the two states meet, with the carrier at its band's edge. Tunnelling or a crossing off the line can make a real activation energy far lower, and a repulsive centre's field adds to it. Marcus's is (released − λ)²/4λ, for the mean relaxation energy λ, where the two are within twofold. A capture is inverted if it releases more than the final charge's relaxation energy. Light's energies are vertical ones, between the level and that band's edge. They're given where they lie in the gap and both charges keep the carrier on the defect, and don't show that it glows. A width is at half height, for a Gaussian. It takes one vibration along the line for all those in the cell, and so is narrower than they would give wherever soft and stiff ones both take part. A cross-section is for direct capture by many phonons alone, into one final structure, and is the coefficient over √(3kT/m), with the density-of-states mass. It leaves out capture through excited or hydrogen-like states, other vibrations, Auger capture and light, so a real one can be far larger. The carrier is taken to be in its band, though many oxides trap holes by themselves. A host's atom between the sites, with an empty site beside it, has sometimes just swung aside by about 1 Å, with its bonds whole. A small v is a vacancy.", "notes_with_values_in_HSE06_unless_they_name_another_method": ["In this host HSE06 traps a hole with no defect, about 0.11 eV from its band's edge. So a defect binds one only by as much as its level is deeper than that.", "Some of these results are doubtful; see the notes after them."], "band_gap_eV": {"HSE06": 5.72, "DD-r²SCAN": 6.58, "HISS": 6.58, "r²SCAN": 4.59}, "level_above_valence_band_eV": {"HSE06": 3.63, "DD-r²SCAN": 4.05, "HISS": 4.23, "r²SCAN": 2.82}, "distance_between_the_minima_u½Å": {"HSE06": 2.98, "DD-r²SCAN": 3.0, "HISS": 3.03, "r²SCAN": 2.94}, "longest_move_of_an_atom_Å": {"HSE06": 0.12, "DD-r²SCAN": 0.12, "HISS": 0.12, "r²SCAN": 0.12}, "part_of_each_relaxation_energy_from_ions_beyond_the_cell_eV": 0.28, "states": [{"charge": 2, "net_spin_μB": 0, "structure_in_HSE06": "A 3-fold site of O is empty. A 4-fold site of O is empty. The two empty sites are 2.53 Å apart.", "relaxation_energy_eV": {"HSE06": 0.83, "DD-r²SCAN": 0.85, "HISS": 0.88, "r²SCAN": 0.79}, "phonon_energy_meV": {"HSE06": 23, "DD-r²SCAN": 23, "HISS": 23, "r²SCAN": 22}, "Huang_Rhys_factor": {"HSE06": 27.0, "DD-r²SCAN": 28.0, "HISS": 29.0, "r²SCAN": 26.0}}, {"charge": 1, "net_spin_μB": 1, "structure_in_HSE06": "A 3-fold site of O is empty. A 4-fold site of O is empty. The two empty sites are 2.53 Å apart.", "relaxation_energy_eV": {"HSE06": 0.82, "DD-r²SCAN": 0.84, "HISS": 0.87, "r²SCAN": 0.78}, "phonon_energy_meV": {"HSE06": 23, "DD-r²SCAN": 23, "HISS": 24, "r²SCAN": 22}, "Huang_Rhys_factor": {"HSE06": 27.0, "DD-r²SCAN": 28.0, "HISS": 28.0, "r²SCAN": 26.0}}], "electron_capture": {"reaction": "v_O–v_O(+2) + e⁻ → v_O–v_O(+1)", "centre": "attractive", "energy_released_eV": {"HSE06": 2.09, "DD-r²SCAN": 2.53, "HISS": 2.34, "r²SCAN": 1.76}, "barrier_rests_on_an_extended_curve_in": "r²SCAN", "Marcus's_barrier_eV": {"HSE06": 0.49, "DD-r²SCAN": 0.83, "HISS": 0.61, "r²SCAN": 0.31}, "emitted_light_eV": {"HSE06": 1.27, "DD-r²SCAN": 1.69, "HISS": 1.47, "r²SCAN": 0.98}, "its_width_at_0_K_eV": {"HSE06": 0.44, "DD-r²SCAN": 0.45, "HISS": 0.45, "r²SCAN": 0.43}, "absorbed_light_that_frees_the_carrier_eV": {"HSE06": 2.92, "DD-r²SCAN": 3.39, "HISS": 3.23, "r²SCAN": 2.55}, "doubts_on_the_cross_section": "With the coupling at v_O–v_O(+2) instead, HSE06 gives 3.2e-20 cm². An attractive centre often captures much faster through its hydrogen-like states.", "direct_multiphonon_cross_section_at_300_K_cm²": {"HSE06": 1.4e-18, "DD-r²SCAN": 1.4e-21, "HISS": 8.5e-20, "r²SCAN": 6.9e-17}, "its_range_among_the_hybrids_in_decades": 3.0, "in_HSE06": {"coupling_eV_per_u½Å": 0.013, "coupling_taken_at": "v_O–v_O(+1)", "Sommerfeld_factor_at_300_K": 21.0, "coefficient_at_300_K_cm³_per_s": 1.3e-11, "cross_section_cm²": {"150 K": 3.6e-19, "450 K": 6.2e-18}, "its_activation_energy_near_300_K_eV": 0.08}}, "hole_capture": {"reaction": "v_O–v_O(+1) + h⁺ → v_O–v_O(+2)", "centre": "repulsive", "energy_released_eV": {"HSE06": 3.63, "DD-r²SCAN": 4.05, "HISS": 4.23, "r²SCAN": 2.82}, "barrier_on_the_curves_eV": {"HSE06": "over 2.5", "DD-r²SCAN": "over 2.5", "HISS": "over 2.5"}, "Marcus's_barrier_eV": {"HSE06": 2.39, "DD-r²SCAN": "over 2.5", "HISS": "over 2.5", "r²SCAN": 1.32}, "emitted_light_eV": {"HSE06": 2.8, "DD-r²SCAN": 3.19, "HISS": 3.35, "r²SCAN": 2.03}, "its_width_at_0_K_eV": {"HSE06": 0.45, "DD-r²SCAN": 0.45, "HISS": 0.46, "r²SCAN": 0.44}, "absorbed_light_that_frees_the_carrier_eV": {"HSE06": 4.45, "DD-r²SCAN": 4.89, "HISS": 5.11, "r²SCAN": 3.6}, "doubts_on_the_cross_section": "In HSE06 the capture releases over three times its relaxation energy, where one vibration gives far too little, and other routes usually take over. The coupling along the line is very weak, as it is where symmetry forbids it, so other vibrations, or a band just past the edge, may carry the capture.", "direct_multiphonon_cross_section_at_300_K_cm²": {"HSE06": "under 1e-24", "DD-r²SCAN": "under 1e-24", "HISS": "under 1e-24", "r²SCAN": "under 1e-24"}, "in_HSE06": {"coupling_eV_per_u½Å": 0.0006, "coupling_taken_at": "v_O–v_O(+2)", "Sommerfeld_factor_at_300_K": 0.0014}}, "agreement_between_methods": {"the_level_lies": {"in the gap's upper half": "HSE06, DD-r²SCAN, HISS and r²SCAN"}, "the_lower_barrier_on_the_curves_is": {"the electron's": "HSE06, DD-r²SCAN, HISS and r²SCAN"}, "the_electron's_capture_is": {"inverted": "HSE06, DD-r²SCAN, HISS and r²SCAN"}, "the_hole's_capture_is": {"inverted": "HSE06, DD-r²SCAN, HISS and r²SCAN"}, "range_of_λ_among_the_hybrids_as_percent_of_its_mean": 6}, "atoms_in_HSE06": {"orbital_that_takes_the_carrier": "By Löwdin's projections at x = 0.5 and one k-point, which can make like atoms differ, it has 25% on Hf3 (mostly d), 22% on Hf5 (mostly d), 17% on Hf1 (mostly d) and 9% on Hf2 (mostly d), and 2% on the half of the atoms that is furthest from the defect.", "bonds_and_near_distances_that_change_most_Å_from_+2_to_+1": ["Hf1–Hf5 4.251 → 4.052", "Hf3–Hf1 3.712 → 3.518", "Hf3–Hf5 3.561 → 3.426", "Hf1–O11 2.072 → 2.162", "O13–Hf5 2.117 → 2.183", "Hf6–O1 2.156 → 2.093", "Hf3–O10 2.056 → 2.114", "O12–Hf5 2.031 → 2.085", "Hf2–O14 2.062 → 2.104"], "shortest_distances_between_a_vacancy's_neighbours_Å": ["Hf–Hf 3.56 → 3.43 (3.31 in the perfect crystal)", "Hf–Hf 3.53 → 3.47 (3.46 in the perfect crystal)", "Hf–Hf 3.53 → 3.47 (3.44 in the perfect crystal)", "Hf–Hf 3.56 → 3.47 (3.44 in the perfect crystal)", "Hf–Hf 3.71 → 3.52 (3.41 in the perfect crystal)", "Hf–Hf 3.66 → 3.59 (3.56 in the perfect crystal)"], "columns": "atom | place at x = 0, in Å from the defect's middle | move to x = 1, in Å | moments at x = 0 and 1, in μB | Bader charges likewise", "nearest_atoms": ["Hf1 | 0.08 1.42 -1.26 | -0.05 -0.08 0.06 | 0.00 0.17 | 2.32 2.21", "Hf2 | 1.83 1.77 1.94 | -0.03 -0.04 -0.04 | 0.00 0.09 | 2.68 2.60", "Hf3 | -0.42 -0.96 1.55 | 0.01 0.06 -0.07 | 0.00 0.22 | 2.05 1.81", "Hf4 | 2.23 -1.34 -0.76 | -0.01 0.01 0.01 | 0.00 0.04 | 2.67 2.64", "Hf5 | -3.08 -1.40 -0.78 | 0.11 0.04 0.03 | 0.00 0.24 | 2.71 2.57", "O2 | 0.74 2.68 0.26 | -0.03 0.01 -0.01 | 0.00 0.01 | -1.44 -1.43", "O4 | 0.74 0.15 3.01 | -0.01 0.01 0.02 | 0.00 0.01 | -1.43 -1.43", "O5 | 1.60 0.19 -2.11 | -0.02 -0.01 0.01 | 0.00 0.00 | -1.43 -1.43", "O6 | 0.64 -2.41 0.26 | 0.01 -0.01 -0.01 | 0.00 0.01 | -1.43 -1.43", "O7 | -1.74 2.24 -1.37 | 0.00 0.03 -0.02 | 0.00 0.01 | -1.37 -1.37", "O8 | -1.68 -2.69 -1.49 | 0.01 -0.05 0.01 | 0.00 0.01 | -1.37 -1.37", "O9 | -1.59 0.60 2.10 | 0.00 0.03 0.01 | 0.00 0.01 | -1.37 -1.37", "O10 | 0.26 -2.37 2.88 | -0.01 0.01 -0.02 | 0.00 0.01 | -1.39 -1.40", "O11 | 1.10 2.83 -2.37 | -0.01 -0.01 0.01 | 0.00 0.01 | -1.39 -1.40", "O13 | -4.06 -2.38 -2.37 | 0.03 0.02 0.01 | 0.00 0.01 | -1.40 -1.40", "O14 | 2.55 2.40 3.77 | -0.01 -0.02 0.00 | 0.00 0.00 | -1.34 -1.35", "Hf6 | -3.31 -3.48 1.88 | 0.00 0.01 0.00 | 0.00 0.01 | 2.79 2.78"]}, "curves_in_HSE06": {"columns": "x | Q in u½Å | the cell's energy in eV above its own minimum, of v_O–v_O(+2) | of v_O–v_O(+1). Brackets mark a point that the curve leaves out, as one charge's electrons are changing their state there or before it, and a dash one that wasn't obtained.", "points": ["-2.18 | -6.48 | 2.607 | –", "-1.61 | -4.78 | 1.404 | (3.244)", "-1.05 | -3.14 | 0.601 | 2.172", "-0.51 | -1.52 | 0.140 | 1.198", "0.00 | 0.00 | 0.000 | 0.536", "0.25 | 0.74 | 0.034 | 0.304", "0.50 | 1.49 | 0.135 | 0.136", "0.75 | 2.23 | 0.305 | 0.034", "1.00 | 2.98 | 0.543 | 0.000", "1.51 | 4.48 | 1.240 | 0.144", "2.03 | 6.04 | 2.266 | 0.607", "2.55 | 7.59 | 3.618 | 1.407", "3.09 | 9.20 | 5.365 | 2.608"]}, "host_crystal": {"primitive_cell_Å": ["5.1136 0.0000 -0.0068", "0.0000 5.1816 0.0000", "-0.8647 0.0000 5.2237"], "supercell_matrix": [[-1, 2, -1], [1, 2, 1], [2, -1, -1]], "nearest_image_Å": 12.4, "means_over_directions_in_r²SCAN": {"optical_permittivity": 4.55, "static_permittivity": 17.6, "mean_longitudinal_optical_phonon_meV": 83}, "masses_of_one_band_and_valley_in_HSE06": {"electron": {"density_of_states": 1.6, "harmonic_mean": 1.3}, "hole": {"density_of_states": 3.1, "harmonic_mean": 2.7}}}, "notes_on_the_results": {"notes_with_values_in_HSE06_unless_they_name_another_method": ["This v_O–v_O(+2) lies 0.15 eV above the lowest that was found at that charge, which lies on site 2 of O's 2 kinds (3 Hf at a mean 2.08 Å in the crystal) and site 2 of O's 2 kinds (3 Hf at a mean 2.08 Å in the crystal). The level between the two charges' lowest states, which needs a change of site, is at 3.78 eV from the valence band's edge.", "In the search for starts this pair at +2 lay above its separated parts at every Fermi level, so there it isn't bound, and would last only while they can't move."]}, "run_times": ["HSE06 relaxation and search for lower electronic states in our DFT code, 3 runs (142 atoms): 34 to 37 s each on one H100.", "HSE06 in our DFT code: both charges' relaxations, the points of both curves, and the searches for lower electronic states (142 atoms): 301 s on one H100.", "HSE06 relaxation of the perfect supercell, and band edges in the primitive cell, in our DFT code (144 atoms): 19 s on one H200.", "HSE06 electron–phonon couplings with the band edges in our DFT code (142 atoms): 161 s on one H100.", "DD-r²SCAN in our DFT code: both charges' relaxations, the points of both curves, and the searches for lower electronic states (142 atoms): 404 s on one H100.", "DD-r²SCAN relaxation of the perfect supercell, and band edges in the primitive cell, in our DFT code (144 atoms): 17 s on one H200.", "HISS in our DFT code: both charges' relaxations, the points of both curves, and the searches for lower electronic states (142 atoms): 306 s on one H100.", "HISS relaxation of the perfect supercell, and band edges in the primitive cell, in our DFT code (144 atoms): 49 s on one H200.", "r²SCAN in our DFT code: both charges' relaxations, the points of both curves, and the searches for lower electronic states (142 atoms): 1,811 s on 32 vCPUs (AMD EPYC 9755).", "r²SCAN relaxation of the perfect supercell, and band edges in the primitive cell, in our DFT code (144 atoms): 20 s on 32 vCPUs (AMD EPYC)."]}